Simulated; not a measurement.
{"material": "amorphous SiO₂/largely crystalline HfO₂ with an oxide layer of 75% Ac and 25% Ga", "family": "dipole layers between amorphous silica and largely crystalline hafnia", "design": {"dopant": "Ac", "codopant": "Ga", "share": 25}, "added_cations_1e14_per_cm2": {"Ac": 5.44, "Ga": 1.81}, "method": "Learned potentials made this structure. NEP89 quenched the two films, and PET-MAD relaxed them, and then, with every mass set to 25 u, melted the middle of the stack at 5000 K, held it at 3200 K for 4.5 ps, cooled it to 1400 K in 9 ps and then to 100 K, and relaxed it. r²SCAN at 500 eV (PAW, Γ point, dipole correction) then relaxed it for up to 12 steps, towards 0.12 eV/Å. Atoms tagged 0 stayed where the potentials put them, and those tagged 2 moved as one body. The undoped stacks' and crystalline oxides' values were calculated beforehand in the DFT code, with the same PAW files. A threshold shift is the vacuum step of a blank, which is the same stack with a layer of HfO₂, less this stack's.", "check_against_measurements": "This method missed its check: for six elements, differences between mean shifts were 0.32 V off, where 0.25 was allowed and predicting no change gives 0.44. That supports a large change's direction, and not its size. The other quantities are unchecked. No measured shift was compared for Ac. No measured shift was compared for Ga.", "limits": "There is no silicon channel, gate metal or fixed charge, and the layer was put at the interface by hand. The potentials have no explicit long-range electrostatics. PET-MAD's energies favour large dipoles more than r²SCAN's do, so it probably exaggerates differences between layers. The slab's free faces can set its gap. The melt's height is fixed by an assumed volume for each oxide, which the added thickness mostly repeats.", "note": "This is one small glass. Its step scatters from glass to glass by 0.6 to 1.2 V, depending on the layer, so only the mean of many is a prediction. A state's shares are as the DFT code divides it among the atoms, and another division would give other shares.", "zero_of_the_shifts": "The blank only adds HfO₂ to HfO₂, which should shift nothing, yet its vacuum step lies 0.26 ± 0.05 V from that of the stack with no layer, for an unknown cause. So the zero of these shifts is unsure by about that much, and those from the blank were mostly more negative than the measured ones.", "threshold_shift_of_all_cells_V": {"mean": -0.491, "standard_error": 0.072, "cells": 126, "mean_from_the_stack_with_no_layer": -0.238}, "r2SCAN": {"vacuum_step_hafnia_less_silica_eV": -0.531, "slab_gap_eV": 4.235, "highest_filled_state_shares": {"O": 0.94, "Si": 0.01, "Hf": 0.02, "Ac": 0.04, "Ga": 0.0}, "lowest_empty_state_shares": {"O": 0.63, "Si": 0.09, "Hf": 0.15, "Ac": 0.09, "Ga": 0.05}, "threshold_shift_V": -1.291, "largest_force_left_eV_per_angstrom": 0.079, "dopants": {"Ac": {"effective_coordination_number": 5.38, "oxygen_bond_angstrom": 2.512, "share_of_its_oxygens_on_Si": 0.56, "share_of_its_oxygens_on_Hf": 0.41}, "Ga": {"effective_coordination_number": 3.88, "oxygen_bond_angstrom": 1.837, "share_of_its_oxygens_on_Si": 0.71, "share_of_its_oxygens_on_Hf": 0.0}}, "Si_O_Si_bridges": 40, "oxygens_on_one_Si": 16, "O_O_bonds": 0}, "structure_from_the_learned_potentials": {"cell_angstrom": [10.5, 10.5, 30.0], "elements": "O O Si O O O O O O Si Si Si Si O O Si O Si O O O Si Si O O Si O O Si O O O O Si O Si Si O O Si O O O O O O O O Si O O O Si O O O O Si Si Si Si O Si Si O O O O O Si O O Hf O O Hf O Hf Hf O O O Hf Hf O O Hf O Hf O Hf O O O Hf O Hf O O O O O Hf O O O O O O O O O O O O O O O O Hf O O Hf Hf O O O Hf O O Hf Hf O O O Hf O O Hf Hf O Hf Hf Hf Ac Ac O Ac Ga O O O O O O O O Ga Ac O Ac Ac O O", "tags": "11001001010010001110111011101010100111100110100101100101011000010011101021212121212121112222221211111221222211121111211111121122221122221221212211111111111111111111", "positions_angstrom": [[10.084, 6.914, 16.932], [4.185, 8.486, 10.104], [0.344, 5.976, 6.41], [9.718, 9.804, 5.598], [4.051, 2.166, 12.735], [4.152, 6.838, 8.097], [7.251, 0.693, 5.483], [1.426, 5.12, 15.233], [0.529, 8.757, 7.717], [8.247, 0.75, 13.3], [0.458, 9.596, 9.089], [3.5, 6.407, 6.67], [8.861, 7.628, 16.09], [6.832, 5.11, 6.96], [0.654, 3.058, 8.142], [5.507, 4.121, 6.828], [7.139, 10.042, 9.969], [8.313, 9.268, 10.818], [7.837, 5.672, 9.356], [6.113, 8.684, 8.102], [2.926, 1.964, 8.839], [4.197, 2.862, 9.387], [7.351, 6.163, 10.837], [4.323, 5.068, 6.213], [2.77, 8.314, 12.261], [2.948, 9.222, 10.922], [3.54, 4.0, 10.266], [5.189, 3.599, 8.336], [1.328, 2.041, 9.151], [5.562, 2.706, 5.956], [7.959, 7.689, 11.176], [8.28, 10.356, 7.686], [7.648, 2.163, 12.649], [6.818, 10.139, 8.369], [4.544, 0.043, 5.566], [0.749, 3.034, 12.169], [4.553, 1.146, 11.619], [5.024, 8.653, 14.066], [9.635, 9.225, 9.914], [5.759, 1.071, 6.12], [3.595, 9.379, 7.717], [5.532, 0.072, 12.342], [5.784, 6.29, 11.159], [9.48, 6.137, 7.34], [1.051, 1.766, 13.06], [8.721, 3.647, 7.69], [3.735, 7.748, 5.708], [3.23, 0.265, 11.192], [0.486, 8.895, 6.083], [0.92, 2.617, 10.615], [7.75, 4.997, 11.971], [1.92, 6.02, 6.888], [4.563, 8.34, 8.521], [1.743, 4.285, 12.618], [1.916, 9.595, 5.638], [5.129, 1.853, 10.296], [0.292, 7.362, 5.514], [5.623, 10.164, 13.922], [8.222, 3.708, 12.889], [8.717, 0.44, 6.214], [3.476, 9.358, 6.088], [0.119, 4.393, 5.931], [10.071, 3.192, 6.925], [2.45, 4.552, 14.112], [9.642, 1.796, 6.213], [0.574, 0.648, 8.713], [4.916, 0.592, 15.017], [9.802, 3.636, 12.584], [7.209, 10.328, 14.225], [8.234, 5.179, 7.827], [8.653, 10.208, 12.117], [5.866, 0.78, 7.716], [6.683, 5.928, 22.991], [10.305, 3.242, 20.638], [4.934, 7.042, 22.7], [6.665, 1.414, 19.031], [6.681, 4.555, 24.463], [4.833, 4.618, 20.406], [1.435, 3.265, 24.091], [10.145, 5.755, 20.829], [3.185, 4.556, 24.462], [10.148, 0.424, 20.784], [8.434, 8.515, 24.087], [3.233, 1.889, 19.19], [1.436, 9.77, 22.504], [7.34, 7.211, 16.635], [8.678, 0.64, 16.406], [1.468, 2.963, 18.838], [3.182, 5.928, 22.988], [3.183, 9.805, 24.463], [10.184, 0.682, 22.987], [10.184, 4.558, 24.464], [3.184, 2.115, 24.517], [6.684, 7.365, 24.516], [1.506, 4.455, 20.346], [1.435, 4.519, 22.507], [10.261, 1.806, 19.198], [8.52, 0.142, 18.664], [5.08, 5.679, 18.711], [8.201, 2.612, 19.493], [6.924, 1.452, 16.966], [8.432, 4.52, 22.508], [8.434, 3.264, 24.09], [9.19, 1.214, 14.527], [10.184, 2.117, 24.515], [3.183, 7.364, 24.513], [4.934, 1.793, 22.7], [10.184, 7.368, 24.515], [8.325, 7.797, 19.012], [1.364, 5.743, 18.728], [6.325, 8.365, 20.159], [8.432, 9.769, 22.503], [4.871, 8.156, 17.599], [1.568, 0.41, 18.784], [6.772, 0.343, 20.784], [3.067, 8.568, 19.916], [8.433, 7.044, 22.699], [3.2, 3.306, 20.592], [6.755, 5.345, 20.805], [8.44, 9.416, 20.265], [3.179, 5.741, 20.889], [3.646, 5.569, 13.661], [10.096, 6.76, 18.987], [6.683, 0.679, 22.99], [9.835, 2.073, 17.173], [3.176, 0.516, 20.891], [10.183, 9.808, 24.456], [1.435, 8.515, 24.087], [4.933, 9.766, 22.506], [1.435, 1.796, 22.7], [8.555, 4.363, 20.394], [1.492, 9.688, 20.401], [4.935, 4.517, 22.505], [6.684, 2.115, 24.516], [6.684, 9.806, 24.462], [4.934, 8.512, 24.089], [5.346, 2.866, 19.401], [8.433, 1.796, 22.699], [3.183, 0.679, 22.991], [6.351, 7.206, 18.445], [1.433, 7.045, 22.698], [4.738, 9.508, 20.436], [10.183, 5.93, 22.991], [4.935, 3.264, 24.089], [5.313, 2.906, 15.705], [9.772, 4.539, 16.097], [7.789, 4.104, 14.415], [6.373, 6.441, 14.346], [2.663, 1.547, 13.816], [2.958, 3.146, 14.793], [3.733, 2.029, 17.261], [5.189, 5.257, 15.915], [2.726, 7.948, 15.633], [8.917, 5.111, 18.548], [9.068, 9.217, 16.163], [8.818, 6.775, 14.712], [1.648, 9.032, 10.027], [3.05, 8.697, 14.036], [3.51, 5.96, 11.256], [10.426, 8.468, 20.107], [3.483, 10.05, 16.828], [3.212, 6.17, 17.066], [4.842, 0.271, 18.884], [2.48, 10.382, 14.516]]}, "structure_after_r2SCAN": {"cell_angstrom": [10.5, 10.5, 30.0], "elements": "O O Si O O O O O O Si Si Si Si O O Si O Si O O O Si Si O O Si O O Si O O O O Si O Si Si O O Si O O O O O O O O Si O O O Si O O O O Si Si Si Si O Si Si O O O O O Si O O Hf O O Hf O Hf Hf O O O Hf Hf O O Hf O Hf O Hf O O O Hf O Hf O O O O O Hf O O O O O O O O O O O O O O O O Hf O O Hf Hf O O O Hf O O Hf Hf O O O Hf O O Hf Hf O Hf Hf Hf Ac Ac O Ac Ga O O O O O O O O Ga Ac O Ac Ac O O", "tags": "11001001010010001110111011101010100111100110100101100101011000010011101021212121212121112222221211111221222211121111211111121122221122221221212211111111111111111111", "positions_angstrom": [[10.525, 7.123, 16.834], [4.188, 8.515, 10.095], [0.344, 5.976, 6.41], [9.718, 9.804, 5.598], [4.218, 2.168, 12.754], [4.152, 6.838, 8.097], [7.251, 0.693, 5.483], [1.667, 5.201, 15.209], [0.529, 8.757, 7.717], [8.369, 0.763, 13.211], [0.458, 9.596, 9.089], [3.5, 6.407, 6.67], [9.312, 7.801, 15.962], [6.832, 5.11, 6.96], [0.654, 3.058, 8.142], [5.507, 4.121, 6.828], [7.158, 10.051, 9.956], [8.352, 9.285, 10.787], [7.895, 5.7, 9.334], [6.113, 8.684, 8.102], [2.96, 1.936, 8.738], [4.174, 2.87, 9.368], [7.393, 6.187, 10.806], [4.323, 5.068, 6.213], [2.795, 8.351, 12.271], [2.965, 9.257, 10.939], [3.458, 3.999, 10.198], [5.189, 3.599, 8.336], [1.377, 2.023, 9.11], [5.562, 2.706, 5.956], [7.978, 7.72, 11.202], [8.28, 10.356, 7.686], [7.7, 2.2, 12.632], [6.818, 10.139, 8.369], [4.544, 0.043, 5.566], [0.89, 3.007, 12.134], [4.625, 1.152, 11.601], [5.177, 8.613, 13.935], [9.622, 9.142, 9.825], [5.759, 1.071, 6.12], [3.595, 9.379, 7.717], [5.629, 0.062, 12.244], [5.832, 6.283, 11.058], [9.48, 6.137, 7.34], [1.18, 1.766, 13.065], [8.721, 3.647, 7.69], [3.735, 7.748, 5.708], [3.272, 0.297, 11.203], [0.486, 8.895, 6.083], [1.057, 2.553, 10.595], [7.845, 5.03, 11.923], [1.92, 6.02, 6.888], [4.563, 8.34, 8.521], [1.849, 4.273, 12.615], [1.916, 9.595, 5.638], [5.132, 1.879, 10.262], [0.292, 7.362, 5.514], [5.798, 10.108, 13.809], [8.368, 3.725, 12.81], [8.717, 0.44, 6.214], [3.476, 9.358, 6.088], [0.119, 4.393, 5.931], [10.071, 3.192, 6.925], [2.618, 4.553, 14.086], [9.642, 1.796, 6.213], [0.574, 0.648, 8.713], [5.206, 0.559, 14.946], [9.906, 3.598, 12.375], [7.403, 10.181, 14.006], [8.234, 5.179, 7.827], [8.826, 10.311, 11.965], [5.866, 0.78, 7.716], [7.209, 6.134, 22.884], [10.815, 3.456, 20.538], [5.46, 7.248, 22.593], [7.148, 1.636, 18.895], [7.207, 4.761, 24.356], [5.354, 4.832, 20.297], [1.961, 3.471, 23.984], [10.639, 5.972, 20.731], [3.71, 4.762, 24.355], [10.665, 0.649, 20.68], [8.96, 8.721, 23.98], [3.754, 2.11, 19.073], [1.962, 9.976, 22.398], [7.821, 7.322, 16.544], [9.124, 0.812, 16.366], [1.971, 3.184, 18.745], [3.708, 6.134, 22.882], [3.709, 10.011, 24.356], [10.71, 0.888, 22.88], [10.71, 4.764, 24.357], [3.71, 2.321, 24.411], [7.21, 7.571, 24.409], [2.012, 4.683, 20.238], [1.961, 4.725, 22.4], [10.785, 2.028, 19.09], [8.971, 0.315, 18.543], [5.586, 5.856, 18.606], [8.712, 2.812, 19.378], [7.39, 1.689, 16.842], [8.958, 4.726, 22.401], [8.96, 3.47, 23.984], [9.305, 1.276, 14.412], [10.71, 2.322, 24.408], [3.709, 7.57, 24.407], [5.46, 1.999, 22.594], [10.71, 7.574, 24.408], [8.813, 8.0, 18.929], [1.863, 5.973, 18.659], [6.813, 8.576, 20.052], [8.958, 9.975, 22.396], [5.368, 8.317, 17.474], [2.051, 0.634, 18.69], [7.276, 0.558, 20.676], [3.563, 8.836, 19.748], [8.959, 7.25, 22.593], [3.709, 3.548, 20.46], [7.275, 5.564, 20.721], [8.915, 9.616, 20.148], [3.705, 5.965, 20.8], [3.818, 5.541, 13.629], [10.592, 6.979, 18.872], [7.209, 0.885, 22.884], [10.333, 2.224, 17.056], [3.689, 0.74, 20.796], [10.709, 10.014, 24.35], [1.961, 8.721, 23.98], [5.459, 9.972, 22.399], [1.961, 2.002, 22.593], [9.063, 4.559, 20.292], [1.989, 9.91, 20.297], [5.461, 4.723, 22.398], [7.21, 2.321, 24.41], [7.21, 10.012, 24.355], [5.46, 8.718, 23.982], [5.855, 3.063, 19.346], [8.959, 2.002, 22.592], [3.709, 0.885, 22.884], [6.83, 7.392, 18.338], [1.959, 7.251, 22.592], [5.245, 9.736, 20.316], [10.709, 6.136, 22.884], [5.461, 3.47, 23.982], [5.654, 2.95, 15.381], [10.018, 4.711, 16.045], [8.058, 4.184, 14.337], [6.804, 6.576, 14.244], [2.798, 1.572, 13.828], [3.101, 3.154, 14.779], [4.218, 2.218, 17.167], [5.644, 5.303, 15.773], [2.991, 8.037, 15.665], [9.394, 5.326, 18.468], [9.472, 9.392, 16.023], [9.252, 6.945, 14.587], [1.658, 9.081, 10.039], [3.208, 8.713, 14.032], [3.541, 5.975, 11.273], [10.937, 8.694, 19.967], [3.828, 10.126, 16.821], [3.676, 6.199, 16.911], [5.351, 0.476, 18.77], [2.702, 10.415, 14.511]]}, "run_times": ["melt and quench of 2 cells with the learned potential PET-MAD, 64 runs (164 atoms): 3,773 to 7,438 s each on 4 vCPUs (AMD EPYC).", "r²SCAN relaxation, 128 runs (164 atoms): 340 to 8,489 s each on 16 vCPUs (AMD EPYC, Intel Xeon).", "HSE06 single point, 4 runs (164 atoms): 819 to 1,460 s each on 16 vCPUs (AMD EPYC)."]}